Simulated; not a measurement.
{"step": "a step that breaks Hf23–O177 and H226–H227 and forms Hf15–O216, Hf15–H226, Hf18–O177 and O168–H227, which the search gave in place of Hf–O + H₂ → Hf–H + H–O", "site": "one of the stack's own Hf–O bonds", "place": "0.9 Å into the amorphous HfO₂ from interface 1, amorphous HfO₂ under amorphous SiO₂", "stack": "amorphous HfO₂ on amorphous SiO₂ (model 2)", "model": "The clean cell has 225 atoms and is 11.0 × 11.0 Å in the plane. It repeats 12 Å of amorphous HfO₂ and 13 Å of amorphous SiO₂, with no vacuum. The periodic stack has 12 Å of amorphous HfO₂ and 13 Å of amorphous SiO₂, with two abrupt interfaces and no hydrogen. Both glasses were melted and quenched together, with walls to keep their cations from mixing, on the learned potential NEP89, and then annealed on the learned potential PET-MAD, while a restraint kept the layers from polarising along the normal. This one was chosen from 12 that r²SCAN relaxed, by their energies, gaps, built-in fields and odd coordinations. r²SCAN aged it by keeping whichever of 630 local disturbances lowered it, and relaxed its atoms and its period at a fixed area. It is one model of many possible local structures.", "method": "Plane-wave PAW DFT in our DFT code, with waves that fade out about a cutoff of 510 eV and end at 561, the one k-point (¼, ¼, ¼) and 0.01 eV of Gaussian smearing. A model of springs sketched routes for this step, with its possible partners and the sides from which they meet. A learned potential followed those, and proposed 2 routes. The meta-GGA r²SCAN took a single point at each one's top, and relaxed the ends of each, with all atoms free in a fixed lattice. It ran a climbing-image nudged elastic band of five inner images on 1 of them. The screened hybrid HSE06 then relaxed that route's ends and band again. The values in the double range-separated hybrid HISS are single points on HSE06's structures. The values in r²SCAN+rVV10 and the GGA RPBE are single points on r²SCAN's structures. The periodic images of each stage's fitted dipole are removed by this study's own model of layered dielectrics. Every functional's start, top and end were solved with a search for lower electronic states. This is one step at one site of one model, and another mechanism can be lower. The energies have no vibrations, tunnelling or temperature.", "known_errors": "Against 10 measured activation energies of H₂'s reaction with dangling bonds and of the H's loss, with zero-point terms, HSE06 was 0.35 eV off on average (16% of their size). That missed our marks, but beat predicting no change between like cases. The others' mean misses were: HISS 0.36 eV (17%), r²SCAN 0.39 eV (18%). At the Si and Ge of a channel, its barriers counted from H₂ in the gas were on average 0.33 eV too low (21%), and its energies to free an H atom 0.48 eV too high (18%). Some of the measured barriers count from H₂ dissolved in the oxide, which could move that first error by 0.1 eV (6%) either way. Those are all in Si, SiGe, SiC or SiO₂, and no other material's, passivant's or step's energy was checked. In 162 cases drawn at random, a wider search from another seed found a top over 0.1 eV lower in r²SCAN for 11, by up to 1.05 eV (65% of its barrier). In 124 cases, VASP's r²SCAN barrier on the same structures differed by 0.01 eV on average (0.9%).", "notes": ["The path was begun for the named step, so a more direct one between these ends can be much lower.", "In HSE06 the step between the relaxed ends differs from its name, as O168–H227 also forms and O211–H227 is parted at both ends.", "In HSE06 no part of the molecule ends on the bond's own O211.", "In HSE06 and r²SCAN an atom over 5 Å away moves by over 0.4 Å between the ends, so the energies may include a change in the stack itself.", "The two paths differ in whether O168–H227 and O211–H227 change, so some of the functionals' spread may come from that.", "HSE06's end relaxed to another structure than r²SCAN's, with an atom over 0.7 Å away, so their reaction energies and the barriers from there can't be compared."], "conventions": "The reaction energy is the end's less the start's. Each is this route's own local minimum, with the reactants or the products side by side, and their lowest form can lie well under it. Atoms keep their numbers in the clean stack, but for added ones and the site's own H, which follow those, and z runs across the layers. Each near atom is given in one periodic image, so a bond may cross the cell's edge. An IAO charge is an atom's charge in our DFT code's intrinsic atomic orbitals.", "bonds_in_HSE06": {"broken": ["Hf23–O177", "H226–H227"], "formed": ["Hf15–O216", "Hf15–H226", "Hf18–O177", "O168–H227"]}, "reverse_barrier_eV": {"HSE06": 0.52, "HISS": 0.55, "r²SCAN": 0.15, "r²SCAN+rVV10": 0.15, "RPBE": 0.16}, "eV over the neutral site alone and H₂ in the gas": {"start": {"HSE06": 1.26, "HISS": 1.22, "r²SCAN": 1.23, "r²SCAN+rVV10": 1.14, "RPBE": 1.71}, "top": {"HSE06": 1.83, "HISS": 1.79, "r²SCAN": 1.86, "r²SCAN+rVV10": 1.74, "RPBE": 2.41}, "end": {"HSE06": 1.3, "HISS": 1.24, "r²SCAN": 1.71, "r²SCAN+rVV10": 1.58, "RPBE": 2.25}}, "agreement_of_the_functionals": "The hybrids' path and the others' join different structures, so their values can't be compared.", "paths": {"HSE06": {"distance_along_it_angstrom": [0.0, 1.01, 1.92, 2.92, 3.87, 4.75, 5.49], "uncorrected_energy_eV": [0.0, 0.02, 0.18, 0.56, 0.4, 0.21, 0.04], "lengths_angstrom": {"Hf15–O216": [3.17, 3.06, 2.77, 2.58, 2.57, 2.58, 2.58], "Hf15–H226": [2.62, 2.55, 2.39, 2.1, 2.04, 2.09, 2.06], "Hf18–O177": [3.06, 2.37, 2.32, 2.29, 2.28, 2.29, 2.3], "Hf23–O177": [2.38, 3.1, 3.12, 3.13, 3.14, 3.13, 3.13], "Hf30–O211": [3.44, 3.46, 3.45, 3.38, 3.35, 3.58, 3.57], "O168–H227": [3.63, 3.58, 3.3, 2.54, 1.88, 1.36, 1.0], "O211–H227": [1.71, 1.69, 1.44, 0.98, 0.98, 1.05, 1.51], "H226–H227": [0.76, 0.76, 0.81, 1.56, 2.48, 3.01, 3.31]}}, "r²SCAN": {"distance_along_it_angstrom": [0.0, 0.55, 1.09, 1.64, 2.19, 2.8, 3.6], "uncorrected_energy_eV": [0.0, 0.04, 0.04, 0.13, 0.37, 0.63, 0.48], "lengths_angstrom": {"Hf15–O216": [3.11, 3.04, 2.95, 2.75, 2.59, 2.54, 2.55], "Hf15–H226": [2.6, 2.57, 2.52, 2.41, 2.23, 2.09, 2.03], "Hf18–O177": [3.07, 2.69, 2.37, 2.33, 2.3, 2.29, 2.28], "Hf23–O177": [2.37, 2.72, 3.07, 3.09, 3.1, 3.11, 3.11], "Hf30–O211": [3.49, 3.49, 3.5, 3.49, 3.37, 3.37, 3.31], "O211–H227": [1.7, 1.7, 1.68, 1.54, 1.1, 0.99, 0.98], "H226–H227": [0.76, 0.76, 0.76, 0.78, 1.06, 1.57, 2.32]}}}, "hydrogen's_vibrations_in_r²SCAN": {"moving_atoms_with_all_others_held": ["H226", "H227"], "harmonic_modes_per_cm": {"start": [540, 664, 765, 909, 1042, 4037], "top": ["619i", 934, 1119, 1332, 1439, 3176], "end": [479, 932, 1214, 1256, 1367, 3259], "H₂ in the gas": [4437]}, "zero_point_energy_to_add_eV": {"barrier": {"H": 0.003, "D": 0.002}, "top_over_H₂_in_the_gas": {"H": 0.22, "D": 0.16}, "reverse_barrier": {"H": -0.031, "D": -0.022}, "reaction_energy": {"H": 0.034, "D": 0.024}}}, "electrons_in_HSE06": {"gap of amorphous HfO₂, eV": 5.55, "start": {"iao_charges": {"H226": -0.02, "H227": 0.09, "Hf30": 1.57, "O211": -0.87}}, "top": {"iao_charges": {"H226": -0.32, "H227": 0.37, "Hf30": 1.5, "O211": -0.78}, "localised orbitals over the valence edge of amorphous HfO₂": [{"eV": 0.35, "spin": "both", "filling": 1.0, "largest_shares": {"H226": 0.39, "O118": 0.09, "O164": 0.07}}]}, "end": {"iao_charges": {"H226": -0.31, "H227": 0.38, "Hf30": 1.54, "O211": -0.88}, "localised orbitals over the valence edge of amorphous HfO₂": [{"eV": 0.52, "spin": "both", "filling": 1.0, "largest_shares": {"H226": 0.47, "O118": 0.08}}]}}, "ends_in_HSE06": {"start": [{"atom": "H226", "bonds_angstrom": {"H227": 0.761, "Hf30": 2.145}, "bond_angles_degrees": [91.2]}, {"atom": "H227", "bonds_angstrom": {"H226": 0.761}}, {"atom": "Hf30", "bonds_angstrom": {"O161": 2.024, "O215": 2.04, "O118": 2.095, "O169": 2.12, "H226": 2.145, "O82": 2.243, "O78": 2.288}}, {"atom": "O211", "bonds_angstrom": {"Si146": 1.583, "Hf7": 2.036}, "bond_angles_degrees": [166.1]}], "end": [{"atom": "H226", "bonds_angstrom": {"Hf30": 2.04, "Hf15": 2.062}, "bond_angles_degrees": [115.7]}, {"atom": "H227", "bonds_angstrom": {"O168": 0.997}}, {"atom": "Hf30", "bonds_angstrom": {"O118": 2.014, "H226": 2.04, "O161": 2.06, "O215": 2.139, "O169": 2.155, "O82": 2.173, "O78": 2.353}}, {"atom": "O211", "bonds_angstrom": {"Si146": 1.588, "Hf7": 2.067}, "bond_angles_degrees": [168.7]}]}, "near_atoms_in_HSE06_angstrom": {"start": {"H227": [1.01, -0.47, 0.33], "O211": [-0.08, 0.74, 0.85], "H226": [1.57, -0.94, 0.13], "O169": [-0.84, -0.86, -1.74], "Si146": [-0.9, -0.17, 1.85], "O78": [-1.04, -1.75, 1.23], "Hf7": [0.85, 2.27, -0.12], "O200": [0.97, 1.28, -1.96], "O168": [-1.09, 2.24, -0.86], "Hf30": [0.15, -2.36, -0.62], "O164": [2.71, 1.25, -0.21], "O212": [-2.45, 0.13, 1.99], "Hf15": [2.75, 0.11, -1.95], "O91": [-0.02, -0.25, 3.21], "O52": [1.89, 1.47, 2.48], "O118": [1.83, -1.84, -1.75], "O87": [2.36, -1.07, 2.5], "Si144": [1.57, 0.11, 3.25], "O82": [1.73, -3.07, 0.8], "O161": [-1.67, -3.13, -1.04], "Si151": [2.95, -2.22, 1.53], "O216": [3.95, -1.65, 0.4], "O213": [-3.15, 2.52, 1.35], "Hf10": [-2.94, 3.17, -0.52], "O215": [0.5, -4.29, -1.18], "Hf18": [1.35, 2.21, -4.09], "O177": [3.69, 1.23, -5.8], "Hf23": [-5.45, 2.72, -6.04]}, "top, those over 0.1 Å from the start": {"H227": [0.0, 0.0, 0.0], "O211": [-0.11, 0.55, 0.81], "H226": [1.32, -0.79, -0.27], "Si146": [-0.93, -0.31, 1.94], "Hf7": [0.97, 2.29, -0.16], "O200": [1.05, 1.17, -1.95], "O168": [-0.98, 2.19, -0.83], "Hf30": [0.24, -2.44, -0.73], "O164": [2.77, 1.26, -0.13], "O212": [-2.42, 0.13, 2.1], "Hf15": [2.74, -0.13, -1.68], "O52": [1.72, 1.59, 2.42], "O118": [1.76, -2.09, -1.98], "O87": [2.35, -0.94, 2.28], "Si144": [1.6, 0.16, 3.16], "O82": [1.68, -3.08, 0.72], "Si151": [2.88, -2.16, 1.35], "O216": [3.81, -1.64, 0.12], "O213": [-3.05, 2.5, 1.34], "O215": [0.52, -4.47, -1.3], "Hf18": [1.56, 2.03, -4.1], "O177": [3.1, 1.09, -5.51], "Hf23": [-5.32, 2.8, -5.99]}, "end, those over 0.1 Å from the start": {"H227": [-1.14, 1.46, -0.06], "O211": [-0.16, 0.83, 0.9], "H226": [1.35, -0.72, -0.23], "Hf7": [1.04, 2.2, -0.08], "O200": [1.02, 1.18, -1.94], "O168": [-1.12, 2.11, -0.81], "O164": [2.81, 1.26, -0.12], "Hf15": [2.71, -0.15, -1.67], "O118": [1.77, -2.09, -1.94], "O87": [2.4, -0.97, 2.33], "Si151": [2.89, -2.16, 1.37], "O216": [3.81, -1.64, 0.13], "O213": [-3.07, 2.47, 1.27], "O215": [0.48, -4.41, -1.2], "Hf18": [1.54, 2.02, -4.1], "O177": [3.1, 1.08, -5.52], "Hf23": [-5.33, 2.81, -6.0]}}, "run_times": ["r²SCAN relaxation in our DFT code (225 atoms): 92 s on 16 vCPUs (AMD EPYC).", "r²SCAN single point with a search for lower states in our DFT code, 4 runs (225 to 227 atoms): 206 to 536 s each on 16 vCPUs (AMD EPYC, Intel Xeon).", "sketches of the reaction's routes from a model of springs: 4 s on 2 vCPUs (Intel Xeon).", "searches for saddles and their ends with a learned potential, and not DFT (227 atoms): 23 s on one shared H100.", "r²SCAN single point in our DFT code, 2 runs (227 atoms): 149 to 171 s each on 16 vCPUs (Intel Xeon).", "r²SCAN relaxation of a reaction's end in our DFT code, 4 runs (227 atoms): 151 to 411 s each on 16 vCPUs (AMD EPYC, Intel Xeon).", "r²SCAN elastic band in our DFT code (227 atoms): 905 s on 16 vCPUs (AMD EPYC).", "HSE06 relaxation in our DFT code (225 atoms): 489 s on 16 vCPUs (AMD EPYC).", "HSE06 single point with a search for lower states in our DFT code (225 atoms): 54 s on one H200.", "HSE06 relaxation of a reaction's end in our DFT code (227 atoms): 717 s on 16 vCPUs (AMD EPYC).", "HSE06 relaxation of a reaction's end in our DFT code (227 atoms): 34 s on one H100.", "HSE06 elastic band in our DFT code (227 atoms): 3,563 s on 32 vCPUs (AMD EPYC).", "HSE06 single point with a search for lower states in our DFT code, 3 runs (227 atoms): 1,116 to 1,445 s each on 32 vCPUs (AMD EPYC, Intel Xeon).", "HISS single point with a search for lower states in our DFT code, 3 runs (227 atoms): 1,136 to 1,846 s each on 32 vCPUs (AMD EPYC, AMD EPYC 9755).", "HISS single point with a search for lower states in our DFT code (225 atoms): 68 s on one H200.", "RPBE single point with a search for lower states in our DFT code, 4 runs (225 to 227 atoms): 137 to 197 s each on 16 vCPUs (AMD EPYC, Intel Xeon).", "r²SCAN+rVV10 single point with a search for lower states in our DFT code, 4 runs (225 to 227 atoms): 191 to 478 s each on 16 vCPUs (AMD EPYC, Intel Xeon).", "r²SCAN displacements of hydrogen in our DFT code, 3 runs (227 atoms): 662 to 1,926 s each on 16 vCPUs (AMD EPYC, AMD EPYC 9755, Intel Xeon)."]}